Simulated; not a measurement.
{"formula": "C9H7ClO2", "space_group": "P2_1/c", "property": "refractive index and optical absorption", "method": {"name": "r²SCAN+rVV10 by independent particles, moved to HSE06's gap, without excitons, local fields, phonons or spin–orbit coupling", "program": "dft", "known_error": "In our tests on three crystals of molecules or rare-gas atoms the refractive index was 6 to 9% too high, partly because their relaxed cells are denser than the measured ones."}, "notes": ["The onsets rest on HSE06's gap, which is too narrow in such crystals, and leave out excitons, which lower a real edge and so take back much of that error, or reverse it. In our two tests, that gap lay 0.3 and 0.4 eV above the measured edge of absorption.", "Coordinates of k are in the reciprocal axes of the conventional cell.", "The remaining notes are on the crystal's structure and ground state.", "In a crystal of molecules, the gap in r²SCAN+rVV10 was typically 35 to 45% narrower than by G₀W₀ in our tests."], "values": {"refractive_index_at_long_wavelengths": 1.71, "electronic_permittivity": 2.91, "refractive_index_at_589_nm": 1.73, "refractive_index_at_589_nm_by_polarisation": {"at 44° from a": 1.69, "at 35° from c": 1.73, "along b": 1.76}, "birefringence_at_long_wavelengths": 0.064, "birefringence_at_589_nm": 0.067, "abbe_number": 53, "onset_of_direct_absorption_at_1_per_μm_eV": 5.81, "onset_above_band_gap_eV": 0.04, "onset_of_direct_absorption_at_10_per_μm_eV": 6.06, "direct_absorption_at_589_nm_per_μm": 0, "efficiency_of_an_ideal_solar_cell_0.5_μm_thick_by_direct_absorption_percent": 0.0}, "structure": {"cell": {"a": 5.566, "b": 11.186, "c": 11.699, "beta": 99.58}, "sites": [["C", "4e", 0.0303, 0.1778, 0.2225], ["C", "4e", 0.047, 0.185, 0.3576], ["C", "4e", 0.1489, 0.0501, 0.2346], ["C", "4e", 0.1655, 0.0575, 0.3693], ["C", "4e", 0.2896, 0.2323, 0.2343], ["C", "4e", 0.3055, 0.2413, 0.3705], ["C", "4e", 0.3901, 0.1498, 0.9354], ["C", "4e", 0.4091, 0.1067, 0.2456], ["C", "4e", 0.4258, 0.1142, 0.3801], ["H", "4e", 0.094, 0.7193, 0.0973], ["H", "4e", 0.0856, 0.526, 0.6803], ["H", "4e", 0.1231, 0.7061, 0.342], ["H", "4e", 0.1143, 0.514, 0.9236], ["H", "4e", 0.3262, 0.553, 0.5161], ["H", "4e", 0.4145, 0.5916, 0.0568], ["H", "4e", 0.4457, 0.5772, 0.2995], ["O", "4e", 0.2484, 0.0773, 0.9676], ["O", "4e", 0.3722, 0.6349, 0.5495], ["Cl", "4e", 0.3733, 0.1505, 0.6483]], "relaxed_in": "r²SCAN+rVV10", "starting_structure": "a measured one from the Crystallography Open Database"}, "ground_state": {"method": "r²SCAN+rVV10", "program": "dft", "energy_above_hull_meV_per_atom": 480, "magnetic_order": "none"}, "notes_on_the_results": {"notes": ["Every transition is moved up by 1.15 eV, which makes the least direct gap 5.80 eV, as in HSE06. The band gap in HSE06 is 5.77 eV, and without phonons nothing is absorbed between the two.", "The transition across r²SCAN+rVV10's least direct gap, at a point near k = (0.32, 0.08, 0.13), is weak: its Kane energy 2|p|²/m is 0.06 eV, as a mean over polarisations. The first transition at that point whose mean Kane energy is 1 eV or more lies 2.08 eV higher.", "Some polarisation reaches 1 per μm at 5.80 eV, and at 6.03 eV all of them do, a spread of 0.22 eV. The first polarisation lies along c and the last at 4° from a, 77° apart.", "Up to 13 eV, the mean ε₂, smoothed by 0.1 eV, has peaks of 0.97 at 6.5 eV, 4.0 at 8.0 eV and 4.6 at 11.8 eV.", "The remaining notes are on the crystal's structure and ground state.", "Its volume ends 6% smaller than in the measured structure from which it began. The calculation leaves out thermal and zero-point expansion."]}, "run_times": {"this_property": ["HSE06 single point with band energies (76 atoms, 8 k-points, bands at 7 k-points): 77 s on 32 vCPUs (Intel Xeon).", "r²SCAN+rVV10 single point with independent-particle optics (76 atoms, 24 k-points, 12-point k-mesh for the optics, 302 bands, k·p interpolation between the k-points): 75 s on 16 vCPUs (Intel Xeon).", "r²SCAN+rVV10 single point with independent-particle optics (76 atoms, 24 k-points, 1 k-point for the optics, 121 empty bands): 55 s on 16 vCPUs (Intel Xeon).", "Together these used 76 vCPU-minutes."]}}